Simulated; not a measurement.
{"formula": "EuNiSi2", "space_group": "Cmcm", "property": "orbital make-up of the electronic states", "method": {"name": "r²SCAN, with Löwdin's projections of the states", "program": "our DFT code", "known_error": "In our tests on 61 crystals, our DFT code and VASP agreed within 0.05 eV on a centre and 1 point on a share nine times in ten, but another choice of orbitals often changes a share by 10 to 60% of itself, and typically moves a centre by 0.1 eV, or by 0.3 for an early metal's d and 0.7 for a metal's p."}, "notes": ["Our DFT code projects the states on free atoms' orbitals, made orthogonal by Löwdin's method, and our own script averages over energy, so counts and shares are approximate.", "A shell's centre is the mean energy of the middle 80% of its filled states, over all its element's atoms, and its marks are the means around their 10% and 90% points. Its count includes its share of the bonds, so a formally empty shell has one too.", "Energies are from the Fermi level, and states are counted down to −12 eV, or −17 for Eu 5d and Si 3p. A shell may have gaps between its marks, so its centre is a mean and needn't be a level. Weight in a distant band can pull a mark far out, and the centre too.", "Densities of states are of both spins, and are converged to about 5%, except beside narrow peaks and in dips. Those at the Fermi level are averaged over about 0.1 eV, so beside a steep edge they take in its tail.", "The rest of the states lies in shells that aren't named, such as most elements' outer s, or in no orbital, as between the atoms. Most metals' empty p shells aren't projected on, so their neighbours' counts and shares take in part of that weight.", "The d shell of Eu is wide enough to take in part of the neighbours' states, so its weight in the filled states and at the Fermi level can be too high.", "These states are calculated without spin–orbit coupling, which would split Eu 4f.", "The remaining notes are on the crystal's structure and ground state.", "r²SCAN puts Eu's filled 4f levels too high, which narrows the gap of a compound of divalent Eu or closes it, and its volume can be 5% too small. It also binds trivalent Eu too weakly, by about 0.6 eV for each Eu atom beyond its usual error, in our test against measurement.", "r²SCAN can choose the wrong magnetic order in a metal."], "structure": {"cell": {"a": 4.15, "b": 16.455, "c": 4.015}, "sites": [["Eu", "4c", 0, 0.1074, 0.25], ["Ni", "4c", 0, 0.319, 0.25], ["Si", "4c", 0, 0.4585, 0.25], ["Si", "4c", 0, 0.7504, 0.25]], "relaxed_in": "r²SCAN", "starting_structure": "a calculated one from the Materials Project"}, "values": {"filled_shells": {"Eu 5d": {"electrons_per_atom": 2.1, "centre_eV": -3.29, "lower_mark_eV": -8.9, "upper_mark_eV": -0.5}, "Eu 4f": {"electrons_per_atom": 6.7, "centre_eV": -0.42, "lower_mark_eV": -0.7, "upper_mark_eV": -0.2}, "Ni 3d": {"electrons_per_atom": 8.9, "centre_eV": -2.44, "lower_mark_eV": -3.8, "upper_mark_eV": -1.2}, "Si 3p": {"electrons_per_atom": 2.8, "centre_eV": -3.26, "lower_mark_eV": -7.0, "upper_mark_eV": -0.8}}, "states_at_the_fermi_level_per_eV_per_atom": 0.58, "mean_states_per_eV_per_atom_in_ranges_from_the_fermi_level": {"−1.5 to 0 eV": 1.66, "−0.3 to 0 eV": 1.52, "0 to 0.3 eV": 0.49, "0 to 1.5 eV": 0.34}, "shares_at_the_fermi_level_percent": {"Eu 4f": 42, "Si 3p": 20, "Eu 5d": 18, "Ni 3d": 14, "the rest": 6}, "states_at_the_fermi_level_per_eV_per_atom_of_its_element": {"Eu 5d": 0.41, "Eu 4f": 0.97, "Ni 3d": 0.32, "Si 3p": 0.23}}, "ground_state": {"method": "r²SCAN", "program": "our DFT code", "energy_above_hull_meV_per_atom": 0, "magnetic_order": "antiferromagnetic"}, "notes_on_the_results": {"notes": ["Within 1.5 eV of the Fermi level the density of states, per eV and atom and averaged over about 0.1 eV, is highest (4.46) at −0.40 eV. It stays above half of that from −0.62 to −0.23 eV. Within 1.5 eV of the Fermi level it is lowest (0.23) at +1.10 eV."]}, "run_times": {"this_property": ["Our DFT code, r²SCAN single point with density of states (16 atoms, 180 k-points, 1,152-point k-mesh for the density of states, spin-polarised): 16 min on 16 vCPUs (AMD EPYC)."]}}